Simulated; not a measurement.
{"property": "formation energy and charge levels of a defect in a 2D semiconductor or insulator", "host": "monolayer ZrSe₂ (1T)", "formula": "ZrSe2", "defect": "Re on a site of Zr beside a vacancy on a site of Se", "symbol": "Re_Zr–v_Se", "series": ["Atoms on a site of Zr, beside a vacancy on a site of Se, in monolayer ZrSe₂, with what is put in changing", "Monolayers with Re on the site of a cation beside a vacancy on the site of an anion, with the host changing"], "method": "Plane-wave PAW DFT in our DFT code, on a free-standing monolayer that repeats only in its plane, with no symmetry and no vibrations. r²SCAN+rVV10 made 80 rough relaxations in a cell of 36 sites at one k-point, from different sites, remade bonds, random moves and net spins, and from the lowest neutral shapes among 120 relaxations in a learned potential. The search had no starts from the learned potential PET-MAD. In 3,051 other cases its starts gave a neutral form over 0.1 eV (4% of a typical gap) below the other first starts' in 1.0%, and such a form of another defect in 2.4%. That test covered only neutral states. r²SCAN+rVV10 relaxed the lowest few at each charge in the main cell of 108 sites at Γ, and HSE06, which has no dispersion here, relaxed the lowest few of those, and each charge's shape at the next. r²SCAN+rVV10 also tried HSE06's lowest. rev-vdW-DF2 relaxed only r²SCAN+rVV10's lowest, or failing that HSE06's. Each of these three functionals has its own lattice, which is held. Forces were brought under 0.025 eV/Å. The charges from −2 to +2 were tried. The screened hybrid is a single point on HSE06's structure. It is r²SCAN with a share of exact exchange that follows the sheet's calculated screening, from 7% at short range to 100% at long range. Spin–orbit coupling is only in the values that name it, which are single points with any moment along the normal. Each listed charge's lowest state in the main cell was tested by our DFT code's search for lower electronic states. A charged cell is corrected to a lone defect by our own form of the dielectric-slab correction (after Komsa and others, Phys. Rev. X 4, 031044), with r²SCAN+rVV10's static polarisabilities and the far atoms' potentials.", "lab_check_and_known_error": "This kind missed its lab check for levels, sites and ionisation energies, and passed it for the type of doping. The levels were measured by tunnelling in Mo and W dichalcogenides on substrates, while these sheets are free, and are themselves uncertain by 0.1 to 0.35 eV. With spin–orbit shifts added, HSE06's one-electron levels missed 21 measured depths by 0.30 eV on average (14% of the gap, against a mark of 10%), mostly by being shallower, and ordered 87% of clearly different pairs rightly. Its charge transition levels missed 12 by 0.29 eV (15%), the screened hybrid's by 0.27 (14%), and both ordered only 55% rightly. HSE06 had the measured type of doping in 24 of 26 cases, and the site, shape or spin in 10 of 14, some of them measured on thicker crystals, and two hosts' ionisation energies missed by 3% on average. Before doubtful measurements were set aside those were 25 of 29, 10 of 15 and, for three hosts, 6%. No formation energy was checked against a measurement. In r²SCAN+rVV10, and mostly in Mo and W dichalcogenides, a cell about twice as large moved formation energies and levels by 0.02 eV on average (under 1% of the mean energy or gap), though a shallow carrier's can move by 0.2. In that functional VASP repeated 49 formation energies to 0.02 eV on average (0.7% of their mean size), and 99 levels to under 0.01 eV (0.3% of the gap). In 59 cases from across this kind, a search with three times the starts found an HSE06 state that was over 0.1 eV lower (4% of a typical gap) at 10 of 195 charges, by up to 0.85 eV, though at none in a Mo or W dichalcogenide.", "definitions": "A defect counts as named while its guests stay near their sites and no other atom leaves its own by most of a bond. Other defects of the same atoms, such as swaps, weren't searched in full. Charge transition levels are thermodynamic, between the lowest shapes and spins found at each charge, and include the weakly screened energy of charging a sheet in vacuum. Of the band gaps, only the screened hybrid's and G₀W₀'s have that energy too, so a level just beyond another method's edge (a negative depth) can be inside a free sheet's gap. The screened hybrid's depths can be a few tenths of an eV too large, as its gap is mostly wider than G₀W₀'s and lacks spin–orbit coupling. A substrate or a dielectric would narrow the gap, and make donors and acceptors shallower. A carrier spreads over the cell if its mean weight on the outer half of the atoms is over 60% of that on all. A charge that is only such a carrier isn't counted, and a method that doesn't hold a charge has no value for its levels. A defect that is positive at mid-gap acts as a donor, and one that is negative as an acceptor, while a neutral one may still be a deep trap. There two charges are given where a level lies within 0.1 eV, and a neutral defect's spread carrier counts as given up. The screening length is 2π times the in-plane polarisability. One-electron levels are Kohn–Sham eigenvalues above that method's valence band, aligned by the far atoms with no charge correction. They're among the ten bands on either side of the last filled one, less those that spread over the cell. Without spin or spin–orbit coupling each holds two electrons. HSE06's solid reservoirs have r²SCAN+rVV10's cells, which are scaled to its own minimum unless they hold layers, chains or molecules. In a limit that is rich in one of the host's elements, the monolayer sets the other's, and no further compound is considered. A method in which the monolayer is unstable against its elements has no such limits. Heights count from the bent sheet, and nearest atoms are in Å from the defect's middle, with z along the normal. Moments are Hirshfeld's. A small v is a vacancy.", "notes": ["HSE06 suits metals poorly, so its formation energies that rest on metallic Re are less sure, though the levels don't rest on that. In HSE06, r²SCAN+rVV10 and rev-vdW-DF2 that metal has a cohesion of about 6.8, 8.0 and 8.1 eV an atom.", "At the charge -2, r²SCAN+rVV10 didn't hold a further electron at the defect.", "The charge +3 wasn't tried, and may be stable too."], "host_values": {"lattice_constants_Å": {"HSE06": [3.792], "r²SCAN+rVV10": [3.793], "rev-vdW-DF2": [3.777]}, "bonds_in_HSE06_Å": {"Zr–Se": [2.69]}, "band_gap_eV": {"HSE06": 1.21, "screened hybrid": 1.82, "r²SCAN+rVV10": 0.84, "rev-vdW-DF2": 0.46, "r²SCAN+rVV10 with spin–orbit coupling": 0.69, "G₀W₀ from r²SCAN, on HSE06's structure": 1.74}, "valence_band_from_the_vacuum_eV": {"HSE06": -6.18, "screened hybrid": -6.5, "r²SCAN+rVV10": -5.99, "rev-vdW-DF2": -5.76, "r²SCAN+rVV10 with spin–orbit coupling": -5.83}, "static_screening_length_in_r²SCAN+rVV10_Å": 169.1, "carriers_trapped_by_the_perfect_sheet": {"about": "In the same cells and methods, the sheet with no defect was searched for a pair of holes or of electrons that traps itself, from joined atoms and broken bonds, and in HSE06 for a single carrier, from a few distortions. A positive depth means that they are lower trapped than in the band, and a negative one that the state is metastable. No barrier to trapping was calculated, and none of this was checked against a measurement.", "states": [{"carriers": "two holes", "structure_in_HSE06": "Of the host's atoms, these have drawn together: Se–Se from 3.79 to 2.39 Å. Of the host's atoms, these have drawn apart: Se–Zr from 2.69 to 3.69 Å (×2). The sheet bends by 0.3 Å across the cell.", "transition": "(+2/0)", "above_the_valence_band_eV": {"HSE06": -0.48, "screened hybrid": -0.25, "r²SCAN+rVV10": -0.73}}]}, "formation_energy_eV_per_formula_unit": {"HSE06": -4.71, "r²SCAN+rVV10": -4.49, "rev-vdW-DF2": -3.9}}, "formation_energy_when_neutral_eV": {"caution": "Some of these results are doubtful; see the notes after them.", "from hcp Re, hcp Zr and solid Se (P3_121)": {"HSE06": 6.76, "r²SCAN+rVV10": 7.11, "rev-vdW-DF2": 6.29}, "on the two limits": "They are lower bounds, since a guest's own compounds with the host's elements may form first, which can raise them by several eV.", "Zr-rich, with Re from hcp Re": {"HSE06": 4.41, "r²SCAN+rVV10": 4.87, "rev-vdW-DF2": 4.34}, "Se-rich, with Re from hcp Re": {"HSE06": 2.05, "r²SCAN+rVV10": 2.62, "rev-vdW-DF2": 2.39}, "notes_on_the_results": {"caution": ["The defect overlaps its images, so this value depends on the cell's size. In r²SCAN+rVV10 it moves by +0.19 eV from Γ to the zone's boundary."]}}, "energy_to_part_it_into_its_two_neutral_defects_eV": {"HSE06": 0.63, "r²SCAN+rVV10": 0.47, "rev-vdW-DF2": 0.52}, "charge_with_the_Fermi_level_at_mid_gap": {"HSE06": "+1 or 0", "screened hybrid": "+1 or 0", "r²SCAN+rVV10": "+1 or 0", "rev-vdW-DF2": "0 or -1"}, "charges_stable_within_the_gap": {"HSE06": [2, 1, 0, -1], "screened hybrid": [2, 1, 0, -1]}, "charge_transition_levels": [{"transition": "(+2/+1)", "from_the_vacuum_eV": {"HSE06": -5.76, "screened hybrid": -5.78, "r²SCAN+rVV10": -5.78, "rev-vdW-DF2": -5.94, "r²SCAN+rVV10 with spin–orbit coupling": -5.78}, "above_the_valence_band_eV": {"HSE06": 0.42, "screened hybrid": 0.72, "r²SCAN+rVV10": 0.21, "rev-vdW-DF2": -0.18, "r²SCAN+rVV10 with spin–orbit coupling": 0.05}, "below_the_conduction_band_eV": {"HSE06": 0.79, "screened hybrid": 1.1, "r²SCAN+rVV10": 0.63, "rev-vdW-DF2": 0.64, "r²SCAN+rVV10 with spin–orbit coupling": 0.64}}, {"transition": "(+1/0)", "from_the_vacuum_eV": {"HSE06": -5.57, "screened hybrid": -5.6, "r²SCAN+rVV10": -5.59, "rev-vdW-DF2": -5.7, "r²SCAN+rVV10 with spin–orbit coupling": -5.58}, "above_the_valence_band_eV": {"HSE06": 0.61, "screened hybrid": 0.9, "r²SCAN+rVV10": 0.4, "rev-vdW-DF2": 0.06, "r²SCAN+rVV10 with spin–orbit coupling": 0.26}, "below_the_conduction_band_eV": {"HSE06": 0.6, "screened hybrid": 0.92, "r²SCAN+rVV10": 0.44, "rev-vdW-DF2": 0.4, "r²SCAN+rVV10 with spin–orbit coupling": 0.43}}, {"transition": "(0/-1)", "from_the_vacuum_eV": {"HSE06": -5.21, "screened hybrid": -5.24, "r²SCAN+rVV10": -5.25, "rev-vdW-DF2": -5.45, "r²SCAN+rVV10 with spin–orbit coupling": -5.24}, "above_the_valence_band_eV": {"HSE06": 0.97, "screened hybrid": 1.26, "r²SCAN+rVV10": 0.74, "rev-vdW-DF2": 0.31, "r²SCAN+rVV10 with spin–orbit coupling": 0.59}, "below_the_conduction_band_eV": {"HSE06": 0.24, "screened hybrid": 0.57, "r²SCAN+rVV10": 0.1, "rev-vdW-DF2": 0.15, "r²SCAN+rVV10 with spin–orbit coupling": 0.1}}], "agreement_of_the_methods": "HSE06, r²SCAN+rVV10 and rev-vdW-DF2 agree on the sign of the formation energy from the elements, and span 0.82 eV, or 12% of the largest. HSE06, screened hybrid, r²SCAN+rVV10 and rev-vdW-DF2 agree on its charge at mid-gap, though a level lies close to there. From the vacuum, the 4 functionals' (+2/+1) levels span 0.18 eV, or 15% of HSE06's gap. From the vacuum, the 4 functionals' (+1/0) levels span 0.13 eV, or 11% of HSE06's gap. From the vacuum, the 4 functionals' (0/-1) levels span 0.24 eV, or 20% of HSE06's gap.", "states": [{"charge": 2, "method": "HSE06", "net_spin_μB": 3, "structure": "One Re lies 0.20 Å along the normal and 0.40 Å sideways from a site of Zr, with 5 Se at 2.40 and 2.52 (×4) Å and 4 Zr at 3.50 (×2) and 3.82 (×2) Å. A site of Se is empty, and around it Zr–Zr is 4.33 Å, against 3.79 Å in the perfect sheet. The two sites are 2.69 Å apart. The sheet bends by 0.2 Å across the cell.", "largest_moments_μB": ["Re 2.02", "Se 0.17", "Se 0.10", "Se 0.10", "Se 0.08", "Se 0.08", "Zr 0.07"], "Bader_charges_e": ["Re +0.97"], "one_electron_levels_in_the_gap_eV": {"HSE06": [], "r²SCAN+rVV10 with spin–orbit coupling": ["0.62: empty"]}, "charge_correction_eV": 1.63, "nearest_atoms": ["Re 0.00 -1.29 -0.27", "Se 0.00 -3.22 -1.69", "Se 1.74 -1.92 1.44", "Se -1.74 -1.92 1.44", "Se 1.71 0.10 -1.52", "Se -1.71 0.10 -1.52", "Zr 2.16 2.52 -0.41", "Zr -2.16 2.52 -0.42", "Zr -1.92 -4.21 0.04", "Zr 1.92 -4.21 0.04", "Se 3.68 1.35 1.40", "Se -3.68 1.35 1.39", "Se -1.88 4.46 1.33", "Se 1.88 4.46 1.33", "Zr -3.79 -0.91 -0.09", "Zr 3.80 -0.91 -0.09", "Se 0.00 3.40 -1.70"], "next_states_found": [{"higher_by_eV": {"HSE06": 0.39}, "net_spin_μB": 1, "structure": "One Re lies 0.21 Å along the normal and 0.47 Å sideways from a site of Zr, with 5 Se at 2.38, 2.49, 2.51 (×2) and 2.53 Å and 4 Zr at 3.39, 3.45, 3.82 and 3.86 Å. A site of Se is empty, and around it Zr–Zr is 4.32 Å, against 3.79 Å in the perfect sheet. The two sites are 2.69 Å apart. The sheet bends by 0.2 Å across the cell."}]}, {"charge": 1, "method": "HSE06", "net_spin_μB": 2, "structure": "One Re lies 0.10 Å along the normal and 0.54 Å sideways from a site of Zr, with 5 Se at 2.44, 2.50 (×2), 2.53 and 2.63 Å and 4 Zr at 3.09, 3.41, 3.70 and 3.88 Å. A site of Se is empty, and around it Zr–Zr is 4.31 Å, against 3.79 Å in the perfect sheet. The two sites are 2.69 Å apart. The sheet bends by 0.2 Å across the cell.", "largest_moments_μB": ["Re 1.40", "Se 0.10", "Zr 0.10", "Se 0.08", "Se 0.08", "Se 0.06", "Zr -0.06"], "Bader_charges_e": ["Re +0.78"], "one_electron_levels_in_the_gap_eV": {"HSE06": ["0.03: up, filled, 73% on Se, 13% on Re, 13% on Zr", "0.18: down, filled, 45% on Se, 29% on Re, 26% on Zr", "1.14: down, empty, 51% on Zr, 36% on Se, 12% on Re"], "r²SCAN+rVV10 with spin–orbit coupling": ["0.00: filled", "0.13: filled", "0.58: empty"]}, "charge_correction_eV": 0.42, "nearest_atoms": ["Re -0.05 -1.36 -0.14", "Se 1.70 0.10 -1.45", "Se -1.65 0.14 -1.40", "Se 0.11 -3.17 -1.77", "Se 1.78 -1.89 1.49", "Se -1.77 -1.91 1.60", "Zr -1.72 -3.96 -0.04", "Zr -2.12 2.58 -0.34", "Zr 2.19 2.54 -0.43", "Zr 1.93 -4.13 0.01", "Se 1.94 4.50 1.32", "Se 3.73 1.41 1.40", "Se -1.82 4.53 1.38", "Se -3.64 1.43 1.48", "Zr -3.72 -0.85 0.02", "Zr 3.79 -0.85 -0.08", "Se 0.02 3.45 -1.68"], "next_states_found": [{"higher_by_eV": {"HSE06": 0.16}, "net_spin_μB": 4, "structure": "One Re lies 0.13 Å along the normal and 0.32 Å sideways from a site of Zr, with 5 Se at 2.54 (×3) and 2.57 (×2) Å and 4 Zr at 3.48 (×2) and 3.75 (×2) Å. A site of Se is empty, and around it Zr–Zr is 4.28 Å, against 3.79 Å in the perfect sheet. The two sites are 2.69 Å apart. The sheet bends by 0.2 Å across the cell."}]}, {"charge": 0, "method": "HSE06", "net_spin_μB": 1, "structure": "One Re lies 0.65 Å sideways from a site of Zr, with 5 Se at 2.49 (×3) and 2.63 (×2) Å and 4 Zr at 3.02 (×2) and 3.76 (×2) Å. Around a taken site of Zr, Se–Se has closed from 3.79 to 3.30 Å. A site of Se is empty, and around it Zr–Zr is 4.30 Å, against 3.79 Å in the perfect sheet. The two sites are 2.69 Å apart. The sheet bends by 0.2 Å across the cell.", "largest_moments_μB": ["Re 0.78", "Se 0.06", "Se 0.06"], "Bader_charges_e": ["Re +0.58"], "one_electron_levels_in_the_gap_eV": {"HSE06": ["0.04: up, filled, 63% on Se, 19% on Zr, 18% on Re", "0.07: down, filled, 45% on Se, 28% on Re, 27% on Zr", "0.17: down, filled, 49% on Se, 27% on Re, 24% on Zr", "1.19: down, empty, 53% on Zr, 35% on Se, 12% on Re"], "r²SCAN+rVV10 with spin–orbit coupling": ["0.06: filled", "0.15: filled", "0.62: empty"]}, "nearest_atoms": ["Re 0.00 -1.42 -0.04", "Se 1.65 0.14 -1.37", "Se -1.65 0.14 -1.37", "Se -1.80 -1.87 1.63", "Se 1.80 -1.87 1.62", "Se 0.00 -3.13 -1.86", "Zr -1.74 -3.89 -0.06", "Zr 1.74 -3.89 -0.06", "Zr 2.15 2.59 -0.38", "Zr -2.15 2.59 -0.39", "Se -1.88 4.56 1.33", "Se 1.88 4.56 1.34", "Se 3.69 1.50 1.45", "Se -3.69 1.50 1.45", "Zr -3.70 -0.80 0.01", "Zr 3.71 -0.80 0.01", "Se 0.00 3.50 -1.68", "Se 0.00 -5.17 1.54"], "next_states_found": [{"higher_by_eV": {"HSE06": 0.43}, "net_spin_μB": 3, "structure": "One Re lies 0.10 Å along the normal and 0.53 Å sideways from a site of Zr, with 5 Se at 2.44, 2.51 (×2), 2.53 and 2.62 Å and 4 Zr at 3.10, 3.42, 3.71 and 3.89 Å. A site of Se is empty, and around it Zr–Zr is 4.33 Å, against 3.79 Å in the perfect sheet. The two sites are 2.69 Å apart. The sheet bends by 0.2 Å across the cell."}]}, {"charge": -1, "method": "HSE06", "net_spin_μB": 0, "structure": "One Re lies 0.05 Å along the normal and 0.69 Å sideways from a site of Zr, with 5 Se at 2.48, 2.52 (×2), 2.64 and 2.67 Å and 4 Zr at 2.93, 2.96, 3.51 and 3.60 Å. Around a taken site of Zr, Se–Se has closed from 3.79 to 3.22 Å. A site of Se is empty, and around it Zr–Zr is 4.27 Å, against 3.79 Å in the perfect sheet. The two sites are 2.69 Å apart. Of the host's atoms, these have drawn together: Zr–Zr from 3.79 to 3.39 Å. The sheet bends by 0.2 Å across the cell.", "Bader_charges_e": ["Re +0.40"], "one_electron_levels_in_the_gap_eV": {"HSE06": ["0.12: filled, 47% on Se, 27% on Re, 25% on Zr", "0.25: filled, 39% on Re, 38% on Se, 23% on Zr"], "r²SCAN+rVV10 with spin–orbit coupling": ["0.05 (×2): filled", "0.23 (×2): filled"]}, "charge_correction_eV": 0.39, "nearest_atoms": ["Re -0.01 -1.44 -0.09", "Se 1.63 0.17 -1.44", "Se -1.59 0.17 -1.45", "Se 0.01 -3.11 -1.92", "Se -1.72 -1.89 1.71", "Se 1.73 -1.88 1.68", "Zr -1.68 -3.85 -0.08", "Zr 1.71 -3.85 -0.08", "Zr 2.15 2.60 -0.44", "Zr -2.12 2.60 -0.44", "Zr -3.47 -0.81 0.06", "Zr 3.52 -0.81 0.05", "Se -3.62 1.53 1.43", "Se 3.65 1.53 1.43", "Se 1.88 4.58 1.29", "Se -1.85 4.58 1.29", "Se 0.02 3.55 -1.75", "Se 0.02 -5.18 1.53"]}], "lowest_neutral_shapes_of_the_search": [{"method": "r²SCAN+rVV10, roughly, in the small cell", "above_the_lowest_eV": 0.0, "net_spin_μB": 1, "structure": "One Re lies 0.67 Å sideways from a site of Zr, with 5 Se at 2.49 (×2), 2.50, 2.59 and 2.66 Å and 4 Zr at 2.95, 3.12, 3.68 and 3.89 Å. Around a taken site of Zr, Se–Se has closed from 3.79 to 3.30 Å. A site of Se is empty, and around it Zr–Zr is 4.29 Å, against 3.79 Å in the perfect sheet. The two sites are 2.69 Å apart."}, {"method": "r²SCAN+rVV10, roughly, in the small cell", "above_the_lowest_eV": 0.77, "net_spin_μB": 5, "structure": "One Re lies 0.11 Å along the normal and 0.32 Å sideways from a site of Zr, with 5 Se at 2.52 (×2), 2.55 (×2) and 2.57 Å and 4 Zr at 3.47, 3.51, 3.73 and 3.80 Å. A site of Se is empty, and around it Zr–Zr is 4.32 Å, against 3.79 Å in the perfect sheet. The two sites are 2.69 Å apart."}, {"method": "r²SCAN+rVV10, roughly, in the small cell", "above_the_lowest_eV": 0.97, "net_spin_μB": 3, "structure": "One Re lies 0.20 Å sideways from a site of Zr, with 5 Se at 2.55, 2.57, 2.59 (×2) and 2.75 Å and 6 Zr at 3.54, 3.68, 3.71, 3.74 and 3.89 (×2) Å. A site of Se is empty, and around it Zr–Zr is 3.84 Å, against 3.79 Å in the perfect sheet. The two sites are 2.69 Å apart."}], "run_times": ["r²SCAN+rVV10 single point in our DFT code (36 atoms): 15 s on 4 vCPUs (AMD EPYC).", "r²SCAN+rVV10 rough relaxations of the search, up to eight in turn, in our DFT code, 20 runs (35 atoms): 56 to 1,317 s each on 4 vCPUs (AMD EPYC 9755).", "relaxations with a learned potential, and not DFT (35 atoms): 8 s on one shared H100.", "r²SCAN+rVV10 single point in our DFT code, 6 runs (107 to 108 atoms): 42 to 218 s each on 16 vCPUs (AMD EPYC, AMD EPYC 9755, Intel Xeon 6975P-C).", "r²SCAN+rVV10 relaxation in our DFT code, 13 runs (107 atoms): 177 to 1,353 s each on 16 vCPUs (AMD EPYC 9755, Intel Xeon 6975P-C).", "HSE06 single point in our DFT code (108 atoms): 16 s on one H200.", "HSE06 relaxation in our DFT code, 15 runs (107 atoms): 17 to 61 s each on one H100.", "HSE06 search for a lower electronic state in our DFT code, 4 runs (107 atoms): 41 to 58 s each on one H100.", "r²SCAN+rVV10 search for a lower electronic state in our DFT code, 4 runs (107 atoms): 370 to 863 s each on 16 vCPUs (AMD EPYC 9755, Intel Xeon 6975P-C).", "screened hybrid single point in our DFT code (108 atoms): 32 s on one H200.", "screened hybrid single point with a search for a lower electronic state in our DFT code, 4 runs (107 atoms): 62 to 136 s each on one H100.", "rev-vdW-DF2 single point in our DFT code (108 atoms): 57 s on 16 vCPUs (AMD EPYC).", "rev-vdW-DF2 relaxation with a search for a lower electronic state in our DFT code, 4 runs (107 atoms): 160 to 497 s each on 16 vCPUs (AMD EPYC 9755, Intel Xeon 6975P-C).", "r²SCAN+rVV10 spin–orbit single point in our DFT code (108 atoms): 15 s on one H200.", "r²SCAN+rVV10 spin–orbit single point with a search for a lower electronic state in our DFT code, 4 runs (107 atoms): 28 to 51 s each on one H100."]}